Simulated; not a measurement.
{"formula": "BaSe2", "space_group": "I4_1/amd", "property": "band gap", "method": {"name": "HSE06, without phonons or spin–orbit coupling, but for the values that name the coupling", "program": "dft", "known_error": "In our tests on 150 semiconductors to which it gave 1 to 4 eV, HSE06 missed the measured gap by 0.3 eV on average, and was up to about 1 eV too narrow in ionic ones."}, "notes": ["HSE06's band edges were sought on its k-mesh, at points where the ground state's bands lie at or near their edges, and where its own levels pointed to a narrower gap. So a place that symmetry doesn't fix is usually taken from those bands, and is only rough.", "Coordinates of k are in the reciprocal axes of the conventional cell."], "structure": {"origin_choice": 2, "cell": {"a": 4.408, "c": 20.291}, "sites": [["Ba", "4a", 0, 0.75, 0.125], ["Se", "8e", 0, 0.25, 0.3151]], "relaxed_in": "r²SCAN+rVV10", "starting_structure": "a calculated one from the Alexandria database"}, "values": {"band_gap_eV": 1.53, "gap_type": "indirect", "valence_top_at": "near k = (0.37, 0, 1)", "conduction_bottom_at": "Γ", "least_direct_gap_eV": 2.1, "least_direct_gap_at": "near k = (0, 0, 0.18)", "band_gap_with_spin_orbit_eV": 1.53}, "ground_state": {"method": "r²SCAN+rVV10", "program": "dft", "energy_above_hull_meV_per_atom": 63, "band_gap_eV": 0.96, "magnetic_order": "none"}, "notes_on_the_results": {"notes": ["Spin–orbit coupling doesn't change the gap in r²SCAN on this structure, and so is taken not to change HSE06's.", "The remaining notes are on the crystal's structure and ground state.", "Another structure of this formula, a measured one (COD 7221479) in space group C2/c, lies 52 meV per atom below the crystal."]}, "run_times": {"this_property": ["HSE06 single point with band energies (6 atoms, 72 k-points, bands at 3 k-points): 12 s on 16 vCPUs (AMD EPYC).", "r²SCAN single point, 2 runs (6 atoms): 7 s (75 k-points) and 11 s (243 k-points) on 4 vCPUs (Intel Xeon).", "r²SCAN single point with band energies, 3 runs (6 atoms, 75 k-points): from 8 s (bands at 9 k-points) to 12 s (bands at 47 k-points) on 4 vCPUs (Intel Xeon), summing to 30 s.", "r²SCAN+SOC single point with band energies (6 atoms, 75 k-points, with a search for the band edges over many further k-points): 6 s on 16 vCPUs (AMD EPYC).", "Together these used 8.0 vCPU-minutes.", "Of these, the runs added for a study of the band edges with spin–orbit coupling (methods run: r²SCAN, r²SCAN+SOC) used 4.8 vCPU-minutes.", "A calculation may also rest on runs that weren't added for it."]}}